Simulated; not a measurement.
{"formula": "Bi3O4Cl", "space_group": "C2/c", "property": "an insulator's quasiparticle gap, as photoemission measures it", "method": {"name": "G₀W₀, starting from the crystal as relaxed in r²SCAN", "program": "dft", "settings": {"start": "PBE"}, "as_run": ["G₀W₀ from PBE, by the DFT code, on the structure that r²SCAN relaxed in the DFT code, with the screening's full dependence on frequency and without spin–orbit coupling or phonons."], "by_quantity": ["band gap, least direct gap: G₀W₀ from PBE"], "in_general": "One step of many-body perturbation theory corrects a starting functional's band edges for screened exchange and correlation. Excitons, phonons and spin–orbit coupling, which usually lower absorption edges, are left out. Started from r²SCAN it averaged 0.1 eV above 24 simple solids' measured gaps, and started from HSE06 0.3, scattering by 0.2. From r²SCAN, shallow filled d levels left gaps too narrow, by 1.4 eV in CuCl and 0.5 in ZnO, probably partly because our basis is incomplete. The DFT code calculates the quasiparticle levels. Our own scripts extrapolate them in plane waves and k-points, interpolate the corrections onto the crystal's denser bands, and for heavy atoms may estimate spin–orbit coupling from its effect in r²SCAN.", "caveats": ["One step of GW depends on its start. From PBE it usually leaves gaps too narrow, most with shallow filled d levels, or where it more than doubles PBE's gap."]}, "notes": ["G₀W₀ from PBE, by the DFT code, on the structure that r²SCAN relaxed in the DFT code, with the screening's full dependence on frequency and without spin–orbit coupling or phonons."], "caution": "Some of these results are doubtful; see the notes after them.", "values": {"band_gap_by_G₀W₀_from_PBE_in_eV": 3.76, "least_direct_gap_by_G₀W₀_from_PBE_in_eV": 3.85, "excess_of_the_least_direct_gap_over_the_band_gap_by_G₀W₀_from_PBE_in_eV": 0.08}, "structure": {"cell": {"a": 19.452, "b": 5.692, "c": 5.73, "beta": 105.69}, "sites": [["Bi", "4e", 0, 0.704, 0.25], ["Bi", "8f", 0.1455, 0.2051, 0.4365], ["O", "8f", 0.0648, 0.4312, 0.4829], ["O", "8f", 0.0927, 0.039, 0.1082], ["Cl", "4c", 0.25, 0.25, 0]], "relaxed_in": "r²SCAN", "starting_structure": "a measured one from the Crystallography Open Database"}, "notes_on_the_results": {"notes": ["Band gap by G₀W₀: 3.76 eV, indirect, from the zone-boundary point k = (0.5, 0.5, 0) to the zone-boundary point k = (1, 0, 0). The least direct gap is 3.85 eV, at the zone-boundary point k = (1, 0, 0). Here k is in the reciprocal axes of the conventional cell.", "In PBE, G₀W₀'s two edge states lie 2.56 eV apart. With bare exact exchange in place of PBE's exchange and correlation they would lie 10.0 eV apart, so screening takes back 6.2 eV. The quasiparticles' weights Z are 0.75 at the top and 0.81 at the bottom.", "Convergence: 20 k-points, with the screening and the empty bands cut off at 100 eV, give an unconverged 3.40 eV. Extrapolating the mesh, from 9 and 20 points, changes that by −0.01 eV. Extrapolating the basis, by runs with harder PAW files and cutoffs of up to 260 eV on a coarser mesh, and by a remainder that is fitted to higher cutoffs in small cells, changes it by +0.37 eV. An edge lies between the mesh's points, where the correction is interpolated. The numerical error is about ±0.09 eV, mostly from the basis.", "Spin–orbit coupling narrows r²SCAN's gap by 0.26 eV."], "on_the_method": {"caveats": ["An edge lies between the mesh's points, where the correction is interpolated. The numerical error is about ±0.09 eV, mostly from the basis."], "uncertainty_of_the_calculation": {"band gap": "0.09 eV"}}}, "run_times": {"this_calculation": ["G₀W₀@PBE quasiparticle energies with their ground state, 3 runs (16 atoms): from 64 s (4 k-points, 770 bands, 100 eV screening cutoff) to 2.6 min (4 k-points, 846 bands, 105 eV screening cutoff) on 4 vCPUs (AMD EPYC), summing to 5.9 min.", "G₀W₀@PBE quasiparticle energies with their ground state, 2 runs (16 atoms): 2.6 min (4 k-points, 1,570 bands, 165 eV screening cutoff) and 13 min (20 k-points, 770 bands, 100 eV screening cutoff) on 16 vCPUs.", "G₀W₀@PBE quasiparticle energies with their ground state (16 atoms, 4 k-points, 3,007 bands, 260 eV screening cutoff): 11 min on 60 vCPUs (AMD EPYC).", "r²SCAN single point with band energies (16 atoms, 36 k-points, bands at 7 k-points): 5 s on 16 vCPUs (Intel Xeon).", "r²SCAN single point with band energies (16 atoms, 36 k-points, bands at 1 k-point): 6 s on 4 vCPUs (AMD EPYC 9R45).", "r²SCAN+SOC single point with band energies (16 atoms, 36 k-points, with a search for the band edges over many further k-points): 17 s on 16 vCPUs (Intel Xeon).", "Together these used 16 vCPU-hours."]}}